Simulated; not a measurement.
{"formula": "Ca3Ag3Al", "space_group": "C2/m", "property": "Bader charges", "method": {"name": "r²SCAN, with Bader's analysis of the density", "program": "our DFT code", "known_error": "In our tests on over 100 crystals, our DFT code's and VASP's mean charges of an element differed by 0.01 e in the median, and by about 0.3 e at most, in perchlorates, where our DFT code's match a calculation with all the electrons."}, "notes": ["Sites are numbered by element in the order of the structure's list, and are given only where an element's atoms differ by 0.05 e or more.", "A Bader charge is not an oxidation state: in a salt it's usually smaller, and in an alloy it also counts how the atoms share the space.", "Our own script averages the atoms' charges, and gives any maximum of the density on a bond between two like atoms of a non-metal or metalloid to those atoms.", "Electrons between the atoms, as in an electride, count as an atom's unless the density has a maximum there."], "structure": {"cell": {"a": 11.293, "b": 4.438, "c": 15.068, "beta": 110.09}, "sites": [["Ca", "4i", 0.0238, 0, 0.3838], ["Ca", "4i", 0.1056, 0, 0.9214], ["Ca", "4i", 0.246, 0, 0.2335], ["Ag", "4i", 0.3656, 0, 0.4568], ["Ag", "4i", 0.3911, 0, 0.9209], ["Ag", "4i", 0.4571, 0, 0.7582], ["Al", "4i", 0.2585, 0, 0.5918]], "relaxed_in": "r²SCAN", "starting_structure": "a calculated one from the Alexandria database"}, "values": {"mean_charges_e": {"Ca": 1.36, "Ag": -1.54, "Al": 0.54}, "charges_of_unlike_sites_e": {"Ag1": -1.66, "Ag2": -1.37, "Ag3": -1.58}, "mean_basin_volumes_Å3": {"Ca": 16.2, "Ag": 36.7, "Al": 18.6}}, "ground_state": {"method": "r²SCAN", "program": "our DFT code", "energy_above_hull_meV_per_atom": 33, "magnetic_order": "none"}, "run_times": {"this_property": ["Our DFT code, r²SCAN single point with Bader charges (14 atoms, 288 k-points): 20 s on 16 vCPUs (AMD EPYC)."]}}